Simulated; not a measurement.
{"property": "capture of carriers at a defect's level", "host": "monoclinic HfO₂", "formula": "HfO2", "space_group": "P2_1/c", "defect": "Ca on a site of Hf next to W on a site of Hf", "symbol": "Ca_Hf–W_Hf", "level": "(+1/0)", "series": ["Capture at the levels of Ca_Hf–W_Hf in monoclinic HfO₂", "Capture at the (+1/0) level of Ca_Hf in monoclinic HfO₂, alone and with a neighbouring defect", "Capture at the (+1/0) level of W_Hf in monoclinic HfO₂, alone and with a neighbouring defect"], "method": "Every value is calculated by DFT, and not measured, in our plane-wave PAW DFT code. Each is under its method's name: the screened hybrid HSE06; DD-r²SCAN, which is r²SCAN with a share of 1/ε∞ = 0.22 of unscreened exact exchange; the middle-range hybrid HISS; or plain r²SCAN, whose gap is too narrow. The cell has 144 sites, on r²SCAN's lattice, with one mean-value k-point and smooth cutoffs centred on 510 eV (HSE06 and HISS) and 540 eV (DD-r²SCAN and r²SCAN). Each charge's start came from a search of many sites, shapes and spins in r²SCAN and HSE06, on an earlier build. HSE06 relaxed those starts. To find two states that a downhill path joins, one charge's structure is then given the other charge and relaxed. Each method relaxed both states at those spins, and followed each along the line through the minima, with closed shells kept unpolarised. Lower electronic states were searched for at both minima's structures, and not at the other points. The points take a looser SCF tolerance than the default, which moved a test's energy by under 0.2 meV. Where the carrier leaves its orbital on the defect, the difference of the two curves is extended as a straight line. Levels have Kumagai and Oba's correction (Phys. Rev. B 89, 195205), and count from that method's own band edges. The ions beyond the cell are added, as a second vibration that a point charge displaces, to the relaxation energies, Huang–Rhys factors, light, barriers and cross-sections. Cross-sections follow Alkauskas, Yan and Van de Walle (Phys. Rev. B 90, 075202), on each method's anharmonic curves. All take HSE06's electron–phonon coupling with the bands within 26 meV of the edge, uncorrected for the cell's charge, and a point charge's Sommerfeld factor at HSE06's harmonic mean mass. That analysis is by our own code. There is no spin–orbit coupling, dispersion term, vibrational entropy or narrowing of the gap by vibrations.", "lab_check": {"result": "This kind missed most of the marks that were set before it was compared with measurements. Only its levels passed. The figures are HSE06's, mostly for Si, Ge and GaN, and no gate oxide or silicon nitride was checked.", "levels": "Passed in HSE06 and DD-r²SCAN, and missed in the other two. 55 of 57 were found, and missed by 0.13 eV on average (10% of the gap), and by up to 0.67. DD-r²SCAN's missed by 0.13, HISS's by 0.18 and r²SCAN's by 0.28. Differences within a host missed by 0.14 eV, which is 90% of their mean size, though those over 0.2 eV had the right sign in 93% of pairs. The only three in oxides (Ga₂O₃ and ZnO) were all about 0.4 eV too shallow (34 to 71% of their depth). HSE06's gaps of GaN and AlN are 8% too narrow, and the other hybrids' 5 to 16% too wide. Oxides' gaps may be further off.", "relaxation_energies": "Missed. 20 were too large by 0.17 eV on average (53% of the measured mean), as an offset and not a factor, and the other hybrids' were larger still. In GaN about 0.07 eV of that comes from how the measured ones are defined. Changes within a host were good to 28%, and those over 0.1 eV had the right sign in 96% of pairs. Ten phonon energies were 37% too low, largely as they leave out the ions beyond the cell.", "light": "Missed. All 16 energies were too low, by 0.45 eV on average (17%; DD-r²SCAN's missed by 12% and HISS's by 11%) and by up to 1.3 in ZnO, though changes over 0.2 eV within a host all had the right sign. Ten widths in GaN were within 11% on average, but their order was unreliable.", "cross_sections": "Missed badly. 30 of 44 got a value. The 16 that release under three times their relaxation energy were off by a median factor of 10, and by up to 10⁵. The other 14 were off by a median factor of about 6,000, and by up to 10¹⁰ or more, nearly all too low, as were all 7 at attractive centres.", "barriers": "Missed. The cross-sections' own had a value for only 11, which missed by 0.02 eV on average, or as much as their size. Of the 16 classical barriers on the curves, 8 were under 0.1 eV, and the rest were 0.12 to 2.3 eV. So a high barrier or a small cross-section here doesn't show that the real capture is slow."}, "known_error": "A random sample, of 69 levels of 25 defects, was repeated in HSE06 in a cell about twice as large, at one k-point. In gaps over 2 eV the levels moved by 0.3% of the gap on average, the relaxation energies by 1.5% of their mean and the barriers by 5% of theirs. In narrower gaps those were 1.3%, 7% and 27%, the last mostly in a few cases. Cross-sections typically moved under twofold, but at worst by over 10⁵ (in Ge). By the later, fuller set of those repeats, about one in nine distances between the minima, and one in seven Huang–Rhys factors, moved by 10% or more. Searching 26 crossings in all coordinates changed their barriers by about 20% of their mean, and lowered 5 by over 0.1 eV. In a small cell, VASP's HSE06 repeated 172 sums of the two relaxation energies to 0.3% of their mean in the wider gaps, and to 0.5% in the narrower. In one more it ended in another electronic state, and was 55% higher. A barrier that rests on an extended curve is rough. Searching 61 defects again, with three times the random moves, found a lower state at 7 of their 183 stable charges (4%).", "definitions": "Q is the mass-weighted distance along the straight line from the higher charge's minimum (x = 0) to the lower's (x = 1). A charge's relaxation energy is its energy at the other's structure above its own minimum. Its phonon energy is from the cell's curvature along Q about that minimum, and its Huang–Rhys factor counts the phonons in its relaxation. A barrier on the curves is the least classical energy at which the two states meet, with the carrier at its band's edge. Tunnelling or a crossing off the line can make a real activation energy far lower, and a repulsive centre's field adds to it. Marcus's is (released − λ)²/4λ, for the mean relaxation energy λ, where the two are within twofold. A capture is inverted if it releases more than the final charge's relaxation energy. Light's energies are vertical ones, between the level and that band's edge. They're given where they lie in the gap and both charges keep the carrier on the defect, and don't show that it glows. A width is at half height, for a Gaussian. It takes one vibration along the line for all those in the cell, and so is narrower than they would give wherever soft and stiff ones both take part. A cross-section is for direct capture by many phonons alone, into one final structure, and is the coefficient over √(3kT/m), with the density-of-states mass. It leaves out capture through excited or hydrogen-like states, other vibrations, Auger capture and light, so a real one can be far larger. The carrier is taken to be in its band, though many oxides trap holes by themselves. A host's atom between the sites, with an empty site beside it, has sometimes just swung aside by about 1 Å, with its bonds whole. A small v is a vacancy.", "notes_with_values_in_HSE06_unless_they_name_another_method": ["In this host HSE06 traps a hole with no defect, about 0.11 eV from its band's edge. So a defect binds one only by as much as its level is deeper than that.", "Some of these results are doubtful; see the notes after them."], "band_gap_eV": {"HSE06": 5.72, "DD-r²SCAN": 6.58, "HISS": 6.58, "r²SCAN": 4.59}, "level_above_valence_band_eV": {"HSE06": 0.54, "DD-r²SCAN": 1.04, "HISS": 1.09, "r²SCAN": -0.09}, "distance_between_the_minima_u½Å": {"HSE06": 3.14, "DD-r²SCAN": 3.24, "HISS": 3.29, "r²SCAN": 2.51}, "longest_move_of_an_atom_Å": {"HSE06": 0.17, "DD-r²SCAN": 0.17, "HISS": 0.18, "r²SCAN": 0.13}, "part_of_each_relaxation_energy_from_ions_beyond_the_cell_eV": 0.28, "states": [{"charge": 1, "net_spin_μB": 1, "structure_in_HSE06": "One Ca lies on a 7-fold site of Hf, with 7 O at 2.22 to 2.43 Å. One W lies on a 7-fold site of Hf, with 7 O at 1.81 to 2.28 Å. Those two atoms are 3.31 Å apart.", "relaxation_is_a_rough_one_from_an_extended_curve_in": "HSE06, DD-r²SCAN and r²SCAN", "relaxation_energy_eV": {"HSE06": 1.03, "DD-r²SCAN": 1.25, "HISS": 1.39, "r²SCAN": 0.74}, "phonon_energy_meV": {"HSE06": 28, "DD-r²SCAN": 29, "HISS": 29, "r²SCAN": 20}, "Huang_Rhys_factor": {"HSE06": 30.0, "DD-r²SCAN": 37.0, "HISS": 41.0, "r²SCAN": 26.0}}, {"charge": 0, "net_spin_μB": 0, "structure_in_HSE06": "One Ca lies on a 7-fold site of Hf, with 7 O at 2.19 to 2.43 Å. One W lies on a 7-fold site of Hf, with 7 O at 1.80 to 2.24 Å. Those two atoms are 3.31 Å apart.", "relaxation_energy_eV": {"HSE06": 1.32, "DD-r²SCAN": 1.39, "HISS": 1.47, "r²SCAN": 0.98}, "phonon_energy_meV": {"HSE06": 31, "DD-r²SCAN": 31, "HISS": 32, "r²SCAN": 31}, "Huang_Rhys_factor": {"HSE06": 37.0, "DD-r²SCAN": 39.0, "HISS": 41.0, "r²SCAN": 26.0}}], "electron_capture": {"reaction": "Ca_Hf–W_Hf(+1) + e⁻ → Ca_Hf–W_Hf(0)", "centre": "attractive", "energy_released_eV": {"HSE06": 5.18, "DD-r²SCAN": 5.54, "HISS": 5.48, "r²SCAN": 4.67}, "barrier_rests_on_an_extended_curve_in": "r²SCAN", "barrier_on_the_curves_eV": {"HSE06": "over 2.5", "DD-r²SCAN": "over 2.5", "HISS": "over 2.5", "r²SCAN": "over 2.5"}, "Marcus's_barrier_eV": {"HSE06": "over 2.5", "DD-r²SCAN": "over 2.5", "HISS": "over 2.5", "r²SCAN": "over 2.5"}, "emitted_light_eV": {"HSE06": 3.86, "DD-r²SCAN": 4.15, "HISS": 4.02, "r²SCAN": 3.69}, "its_width_at_0_K_eV": {"HSE06": 0.55, "DD-r²SCAN": 0.55, "HISS": 0.56, "r²SCAN": 0.55}, "doubts_on_the_cross_section": "In HSE06 the capture releases over three times its relaxation energy, where one vibration gives far too little, and other routes usually take over. The coupling along the line is very weak, as it is where symmetry forbids it, so other vibrations, or a band just past the edge, may carry the capture. An attractive centre often captures much faster through its hydrogen-like states.", "direct_multiphonon_cross_section_at_300_K_cm²": {"HSE06": "under 1e-24", "DD-r²SCAN": "under 1e-24", "HISS": "under 1e-24", "r²SCAN": "under 1e-24"}, "in_HSE06": {"coupling_eV_per_u½Å": 0.0038, "coupling_taken_at": "Ca_Hf–W_Hf(+1)", "Sommerfeld_factor_at_300_K": 10.0}}, "hole_capture": {"reaction": "Ca_Hf–W_Hf(0) + h⁺ → Ca_Hf–W_Hf(+1)", "centre": "neutral", "energy_released_eV": {"HSE06": 0.54, "DD-r²SCAN": 1.04, "HISS": 1.09, "r²SCAN": -0.09}, "barrier_rests_on_an_extended_curve_in": "HSE06, DD-r²SCAN and r²SCAN", "barrier_on_the_curves_eV": {"HSE06": 0.08, "DD-r²SCAN": 0.01, "HISS": 0.02}, "Marcus's_barrier_eV": {"HSE06": 0.09, "DD-r²SCAN": 0.02, "HISS": 0.02, "r²SCAN": 0.26}, "absorbed_light_that_frees_the_carrier_eV": {"HSE06": 1.86, "DD-r²SCAN": 2.43, "HISS": 2.56, "r²SCAN": 0.9}, "doubts_on_the_cross_section": "A value over 1.4e-14 cm² passes what s-wave scattering allows at 300 K, so it only shows that the capture is very fast.", "direct_multiphonon_cross_section_at_300_K_cm²": {"HSE06": 4.1e-15, "DD-r²SCAN": 4.1e-14, "HISS": 3e-14, "r²SCAN": 3e-18}, "its_range_among_the_hybrids_in_decades": 1.0, "in_HSE06": {"coupling_eV_per_u½Å": 0.04, "coupling_taken_at": "Ca_Hf–W_Hf(+1)", "Sommerfeld_factor_at_300_K": 1.0, "coefficient_at_300_K_cm³_per_s": 2.7e-08, "cross_section_cm²": {"150 K": 2.6e-15, "450 K": 5.4e-15}, "its_activation_energy_near_300_K_eV": 0.02}}, "agreement_between_methods": {"the_level_lies": {"in the gap's lower half": "HSE06, DD-r²SCAN and HISS", "outside the gap": "r²SCAN"}, "the_lower_barrier_on_the_curves_is": {"the hole's": "HSE06, DD-r²SCAN, HISS and r²SCAN"}, "the_electron's_capture_is": {"inverted": "HSE06, DD-r²SCAN, HISS and r²SCAN"}, "the_hole's_capture_is": {"not inverted": "HSE06, DD-r²SCAN, HISS and r²SCAN"}, "range_of_λ_among_the_hybrids_as_percent_of_its_mean": 19}, "atoms_in_HSE06": {"orbital_that_takes_the_carrier": "By Löwdin's projections at x = 0.5 and one k-point, which can make like atoms differ, it has 64% on O8 (mostly p), 11% on O14 (mostly p) and 6% on O13 (mostly p), and 5% on the half of the atoms that is furthest from the defect.", "bonds_and_near_distances_that_change_most_Å_from_+1_to_0": ["Hf1–O8 2.224 → 2.055", "Hf2–O8 2.093 → 1.956", "Hf2–O17 2.089 → 2.197", "Hf2–O15 2.167 → 2.274", "Hf1–O16 2.090 → 2.171", "O8–Ca1 2.263 → 2.186"], "columns": "atom | place at x = 0, in Å from the defect's middle | move to x = 1, in Å | moments at x = 0 and 1, in μB | Bader charges likewise", "nearest_atoms": ["Ca1 | -1.23 0.18 -1.09 | 0.05 0.05 -0.03 | 0.01 0.00 | 1.60 1.60", "W1 | 1.23 -0.18 1.09 | 0.01 0.00 0.00 | 0.00 0.00 | 3.21 3.21", "O1 | -0.21 0.90 0.99 | 0.00 -0.01 0.01 | 0.00 0.00 | -1.15 -1.15", "O2 | 0.16 -1.57 1.72 | 0.00 0.00 0.02 | 0.00 0.00 | -1.22 -1.23", "O3 | 0.76 -0.70 -0.67 | -0.01 -0.06 0.04 | 0.01 0.00 | -1.24 -1.23", "O4 | 1.94 1.20 2.39 | 0.00 0.02 0.01 | 0.00 0.00 | -1.33 -1.34", "O5 | 2.86 -1.18 0.24 | 0.02 -0.01 -0.01 | 0.00 0.00 | -1.35 -1.35", "O6 | 2.33 -1.16 2.68 | 0.00 0.02 -0.01 | 0.00 0.00 | -1.35 -1.35", "O7 | -1.93 -1.29 -2.60 | 0.01 0.01 -0.01 | 0.00 0.00 | -1.40 -1.40", "O8 | 0.01 1.96 -1.75 | -0.01 -0.02 -0.08 | 0.78 0.00 | -0.83 -1.35", "O9 | -2.36 -1.35 0.16 | 0.01 0.01 -0.01 | 0.00 0.00 | -1.39 -1.39", "O10 | 2.35 1.41 -0.10 | -0.02 -0.04 0.01 | 0.00 0.00 | -1.38 -1.38", "O11 | -2.76 1.48 0.01 | 0.00 0.01 0.00 | 0.00 0.00 | -1.41 -1.41", "O12 | -2.35 1.41 -2.81 | -0.05 0.00 0.00 | 0.00 0.00 | -1.40 -1.40", "Hf1 | -0.79 2.50 -3.75 | 0.04 -0.05 0.08 | 0.01 0.00 | 2.77 2.77", "O13 | 0.41 0.96 -4.34 | 0.02 -0.01 -0.08 | 0.04 0.00 | -1.35 -1.36", "Hf2 | 1.85 2.95 -1.53 | -0.16 -0.06 -0.02 | 0.00 0.00 | 2.75 2.75", "O14 | 0.53 4.33 -0.82 | 0.05 0.13 -0.01 | 0.09 0.00 | -1.32 -1.36", "O15 | 2.87 3.94 0.10 | -0.02 -0.02 0.01 | 0.00 0.00 | -1.41 -1.41", "O16 | -1.42 3.95 -5.12 | 0.01 -0.01 0.01 | 0.00 0.00 | -1.40 -1.41", "O17 | 3.33 4.04 -2.51 | -0.03 -0.02 0.00 | 0.00 0.00 | -1.40 -1.41"]}, "curves_in_HSE06": {"columns": "x | Q in u½Å | the cell's energy in eV above its own minimum, of Ca_Hf–W_Hf(+1) | of Ca_Hf–W_Hf(0). Brackets mark a point that the curve leaves out, as one charge's electrons are changing their state there or before it, and a dash one that wasn't obtained.", "points": ["-1.67 | -5.25 | 2.600 | 6.642", "-1.23 | -3.85 | 1.400 | 4.744", "-0.81 | -2.53 | 0.602 | 3.197", "-0.40 | -1.25 | 0.146 | 1.968", "0.00 | 0.00 | 0.000 | 1.036", "0.25 | 0.78 | 0.056 | 0.594", "0.50 | 1.57 | 0.215 | 0.270", "0.75 | 2.35 | 0.445 | 0.069", "1.00 | 3.14 | (0.578) | 0.000", "1.36 | 4.26 | (0.722) | 0.151", "1.71 | 5.36 | (1.159) | 0.615", "2.06 | 6.45 | (1.932) | 1.417", "2.41 | 7.54 | (3.105) | 2.621"]}, "host_crystal": {"primitive_cell_Å": ["5.1136 0.0000 -0.0068", "0.0000 5.1816 0.0000", "-0.8647 0.0000 5.2237"], "supercell_matrix": [[-1, 2, -1], [1, 2, 1], [2, -1, -1]], "nearest_image_Å": 12.4, "means_over_directions_in_r²SCAN": {"optical_permittivity": 4.55, "static_permittivity": 17.6, "mean_longitudinal_optical_phonon_meV": 83}, "masses_of_one_band_and_valley_in_HSE06": {"electron": {"density_of_states": 1.6, "harmonic_mean": 1.3}, "hole": {"density_of_states": 3.1, "harmonic_mean": 2.7}}}, "notes_on_the_results": {"notes_with_values_in_HSE06_unless_they_name_another_method": ["Ca_Hf–W_Hf(+1) is never the lowest charge (a negative U), by at least 0.22 eV: +2 and 0 are equal at 0.76 eV from the valence band's edge.", "In r²SCAN the level lies outside the gap, so one of the two charges would give up its carrier to a band.", "With no defect, this host traps two holes in HSE06 as an O–O bond, and this level is little deeper than that, if at all. "]}, "run_times": ["HSE06 relaxation and search for lower electronic states in our DFT code, 3 runs (144 atoms): 31 to 40 s each on one H100.", "HSE06 in our DFT code: both charges' relaxations, the points of both curves, and the searches for lower electronic states (144 atoms): 277 s on one H100.", "HSE06 relaxation of the perfect supercell, and band edges in the primitive cell, in our DFT code (144 atoms): 19 s on one H200.", "HSE06 electron–phonon couplings with the band edges in our DFT code (144 atoms): 131 s on one H100.", "DD-r²SCAN in our DFT code: both charges' relaxations, the points of both curves, and the searches for lower electronic states (144 atoms): 360 s on one H100.", "DD-r²SCAN relaxation of the perfect supercell, and band edges in the primitive cell, in our DFT code (144 atoms): 17 s on one H200.", "HISS in our DFT code: both charges' relaxations, the points of both curves, and the searches for lower electronic states (144 atoms): 360 s on one H100.", "HISS relaxation of the perfect supercell, and band edges in the primitive cell, in our DFT code (144 atoms): 49 s on one H200.", "r²SCAN in our DFT code: both charges' relaxations, the points of both curves, and the searches for lower electronic states (144 atoms): 1,444 s on 32 vCPUs (AMD EPYC 9755).", "r²SCAN relaxation of the perfect supercell, and band edges in the primitive cell, in our DFT code (144 atoms): 20 s on 32 vCPUs (AMD EPYC)."]}